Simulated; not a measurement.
{"title": "Dissociative adsorption, on bare W(110): CCTBA dissociates at its Co–C bond", "sort": "dissociative adsorption", "process": "Steps of this sort occur in chemical vapour and atomic layer deposition. These molecules and this surface are one of many combinations that were calculated for comparison, and need not be a working process.", "equation": "CCTBA → CO* + C₁₁H₁₀Co₂O₅*", "notation": "A star marks what is bound to the surface.", "surface": "bare W(110)", "molecules": ["CCTBA, dicobalt hexacarbonyl tert-butylacetylene"], "series": [{"series": "on several surfaces: CCTBA dissociates at its Co–C bond", "what_changes": "the surface", "here": "bare W(110)"}], "method": {"slab": "The slab was cut from the bulk crystal, with 4 atomic layers. The lowest 2 are held at the bulk's places. The cell has r²SCAN+rVV10's own lattice constants. For this record DFT relaxed all but the 32 held atoms of the slab's 64 (W₆₄), in a periodic cell of 10.95 by 10.95 Å at 109° (1.13 nm²) that is 27.5 Å high.", "dft": "Plane-wave PAW DFT in our DFT code, with a cutoff of 540 eV (around which the plane waves fade out), a 3×3 mesh of k-points centred on Γ, Gaussian smearing of 0.2 eV and a dipole correction. Each gas is one molecule in a box, at the same cutoff. Structures were converged on r²SCAN+rVV10's own forces, to 0.03 eV/Å unless a doubt says otherwise, by our optimiser, in which a learned potential only chooses the next point. Each energy is then a single point with a search for lower electronic states, magnetic ones included. The values in rev-vdW-DF2 and RPBE are such single points on r²SCAN+rVV10's structures, and not those methods' own minima or saddles. RPBE has no dispersion term, so can put a state that dispersion binds, as it does a large adsorbed molecule, far too high.", "search": "Paths were searched with the potential PET-MAD (PET-MAD-S 1.6, learned from r²SCAN without spin), with D3(BJ) added. From 3 choices of reacting atoms it relaxed 224 poses with the bonds half made, tried to climb from 36 of them to saddles, and drove the bonds from 20 other starts, and found 3 paths, repeats included. The choices were of these sorts: over one W atom; with the molecule's Co brought to a W atom bonded to ten W, and its C to a W atom bonded to ten W. A second learned potential made 173 further searches for saddles and relaxed 200 poses of the adsorbed gas. 5 of the lowest paths were then tried in DFT. The record gives one that runs downhill from the gas if there is one, and otherwise the lowest, preferring those without side reactions. Each saddle has a negative curvature in DFT, and was followed down on both sides. A lower path, or another reaction altogether, may exist. Any barrier between the gas and the path's start wasn't searched for in DFT.", "zero_point_terms": "They are harmonic, from the vibrations of 9 atoms at and around the reacting bonds, with all the others held. Each is for r²SCAN+rVV10's own states, and needn't suit a method whose value is between others. None is given for a value whose free molecule isn't wholly among those atoms.", "warnings": "The optimiser's points go through the program's interface for dynamics, which can warn of a trajectory's energy whenever the search jumps to an unrelated structure. A real change of electronic state at a given structure shows against its single point, and is then listed as a doubt."}, "known_errors": ["This sort of step missed our check against measurements. Against 10 barriers from the gas to the dissociation of H₂, CH₄ and NH₃ on elemental metals, derived from experiments, r²SCAN+rVV10 was off by 0.34 eV on average (55% of their mean size), and too low in 9. Of 24 differences over 0.3 eV between those cases, r²SCAN+rVV10 had the right sign in 24, and was off by 0.26 eV (35%) on average. Most of the references are for a rigid face, where ours relaxes. That of H₂ on Ru is on the way in from the gas, where ours is a later saddle. No precursor was checked.", "In 97 random steps of this kind, searched with one potential, a second search with twice the tries found a path more than 0.1 eV lower, or one with no barrier, in 16, where barriers averaged 0.9 eV. Three slower ones hadn't ended, and neither search can find a mechanism that wasn't among its routes.", "On our structures, mostly of non-metals, VASP's single points repeated 133 of r²SCAN+rVV10's barriers to 0.008 eV on average (1% of their mean size), and 159 reaction energies to 0.012 eV (1%). A finer k-mesh moved such values by under 0.01 eV on average (under 1%), and by 0.17 eV at most.", "Energies are electronic ones, extrapolated to no smearing, with no zero-point, thermal or entropy terms and no spin–orbit coupling. They hold for this slab and coverage, and the slab's size wasn't varied for this case."], "doubts": ["Some of these results are doubtful; see the notes after them."], "reacting_bonds": {"site_and_mechanism": "over one W atom", "bonds_to_break": ["Co71–C72"], "pairs_that_the_search_drew_together": ["Co71–W52", "C72–W52"]}, "outcome": "One saddle was found on the path.", "values": [{"quantity": "barrier", "definition": "The energy of the saddle less that of the path's start.", "eV": {"r²SCAN+rVV10": 0.57, "rev-vdW-DF2": 0.51, "RPBE": 0.44}, "agreement": "The slab's 2 methods with dispersion span 0.06 eV, or 11% of r²SCAN+rVV10's value.", "zero_point_term_to_add_eV": {"r²SCAN+rVV10": -0.06}}, {"quantity": "saddle's energy from the gas", "definition": "The energy of the saddle less that of the reactants apart. It's negative where the saddle lies below the gas's level.", "eV": {"r²SCAN+rVV10": -8.15, "rev-vdW-DF2": -7.19, "RPBE": -3.45}, "agreement": "The slab's 2 methods with dispersion agree on the sign, and span 0.96 eV, or 12% of r²SCAN+rVV10's value. RPBE, without dispersion, has the same sign as r²SCAN+rVV10."}, {"quantity": "reverse barrier", "definition": "The energy of the saddle less that of the path's end.", "eV": {"r²SCAN+rVV10": 0.52, "rev-vdW-DF2": 0.44, "RPBE": 0.44}, "agreement": "The slab's 2 methods with dispersion span 0.08 eV, or 15% of r²SCAN+rVV10's value.", "zero_point_term_to_add_eV": {"r²SCAN+rVV10": -0.03}}, {"quantity": "adsorption energy", "definition": "The energy of the path's start less that of the reactants apart. It's negative where the gas binds. The value includes a change in the gas, in which C69–Co78 parted. Only places near the reacting sites were searched.", "eV": {"r²SCAN+rVV10": -8.72, "rev-vdW-DF2": -7.7, "RPBE": -3.88}, "agreement": "The slab's 2 methods with dispersion agree on the sign, and span 1.02 eV, or 12% of r²SCAN+rVV10's value. RPBE, without dispersion, has the same sign as r²SCAN+rVV10."}, {"quantity": "reaction energy", "definition": "The energy of the path's end less that of the reactants apart. It's negative where the step releases energy. The product is the minimum in which this path ends, and may not be the lowest.", "eV": {"r²SCAN+rVV10": -8.67, "rev-vdW-DF2": -7.62, "RPBE": -3.88}, "agreement": "The slab's 2 methods with dispersion agree on the sign, and span 1.05 eV, or 12% of r²SCAN+rVV10's value. RPBE, without dispersion, has the same sign as r²SCAN+rVV10."}, {"quantity": "reaction energy to the lowest product found", "definition": "The same equation's energy, to the lowest product of a separate search over sites and conformers, which a learned potential proposed and DFT relaxed. No path to that product was calculated. This case's series take this value. Its route or site, before it relaxed: over one W atom. In it C72 is bonded to O73, W56 and W51.", "eV": {"r²SCAN+rVV10": -8.98, "rev-vdW-DF2": -7.9, "RPBE": -4.17}, "agreement": "The slab's 2 methods with dispersion agree on the sign, and span 1.08 eV, or 12% of r²SCAN+rVV10's value. RPBE, without dispersion, has the same sign as r²SCAN+rVV10."}], "rate_constants": {"about": "log₁₀ of rates in s⁻¹ over one saddle at one site, by harmonic transition-state theory. Each takes its method's energies, and r²SCAN+rVV10's quantum vibrations of the atoms that the zero-point terms cover, with those under 50 cm⁻¹ raised to that. The spread is that of the methods with dispersion. It isn't the whole error, since tunnelling, other paths, anharmonic motion and the other atoms' entropy are left out. None is given where a barrier is too low for the theory, or from a molecule that the method binds by under 3kT. They haven't been checked against measurements, and aren't rates of growth or etching.", "tables": [{"of": "From the path's start over the saddle. The molecule can desorb instead, so this doesn't rank gases by how readily they react.", "rates": [{"celsius": 100, "log10_per_second": {"r²SCAN+rVV10": 6.2, "rev-vdW-DF2": 7.0, "RPBE": 8.0}, "spread_in_decades": 0.8}, {"celsius": 200, "log10_per_second": {"r²SCAN+rVV10": 7.8, "rev-vdW-DF2": 8.4, "RPBE": 9.2}, "spread_in_decades": 0.6}, {"celsius": 300, "log10_per_second": {"r²SCAN+rVV10": 8.8, "rev-vdW-DF2": 9.3, "RPBE": 10.0}, "spread_in_decades": 0.5}, {"celsius": 400, "log10_per_second": {"r²SCAN+rVV10": 9.6, "rev-vdW-DF2": 10.0, "RPBE": 10.6}, "spread_in_decades": 0.4}]}, {"of": "Backwards from the path's end over the saddle.", "rates": [{"celsius": 100, "log10_per_second": {"r²SCAN+rVV10": 6.5, "rev-vdW-DF2": 7.5, "RPBE": 7.5}, "spread_in_decades": 1.0}, {"celsius": 200, "log10_per_second": {"r²SCAN+rVV10": 7.9, "rev-vdW-DF2": 8.8, "RPBE": 8.7}, "spread_in_decades": 0.9}, {"celsius": 300, "log10_per_second": {"r²SCAN+rVV10": 8.9, "rev-vdW-DF2": 9.6, "RPBE": 9.5}, "spread_in_decades": 0.7}, {"celsius": 400, "log10_per_second": {"r²SCAN+rVV10": 9.5, "rev-vdW-DF2": 10.1, "RPBE": 10.1}, "spread_in_decades": 0.6}]}]}, "notes": ["In the potential, 2 of the 3 paths that were found reached the product with no saddle.", "The first path began above the adsorbed complex, and had its top at -5.40 eV from the reactants apart in r²SCAN+rVV10. So the potential also drove the step's bonds from that complex, and DFT tried the lowest of those paths. This record gives the second path. The first's last energy is -6.04 eV."], "states": {"about": "All of these are r²SCAN+rVV10's, unless a key names another method. An atom's number is its place in the cell, and a bonded neighbour is any atom within about 1.3 times the sum of the covalent radii, which at a saddle can be a mere contact. Energies count from the surface before the step, with any arriving gas far away. An imaginary wavenumber is from DFT's curvature along a direction that the optimiser's model gave, so its size is a lower limit. Stiff vibrations are the harmonic ones above 1300 cm⁻¹, of the atoms around the reacting bonds alone. Where a molecule has no bound empty level, its LUMO is a state of its box. A d band's centre is taken from 10 eV below the Fermi level to 5 eV above. The dipole is the whole cell's, and is positive where its positive end is on top.", "in_order": [{"state": "the surface before the step", "is": "a minimum", "bonded_neighbours_Å": {"W52": "10 W at 2.68 to 3.16"}, "bader_charges_e": {"W52": -0.06}, "work_function_eV": 4.99, "d_band_centres_from_the_fermi_level_eV": {"W52": -0.2}, "dipole_e_Å": 0.06}, {"state": "the arriving gas", "is": "a molecule of Co₂C₁₂H₁₀O₆", "lengths_Å": {"Co71–C72": 1.78}, "stiff_vibrations_per_cm": [1537, 1620, 1656, 2080, 3228], "bonded_neighbours_Å": {"Co71": "C76 1.75, C72 1.78, C74 1.78, C70 1.94, C69 1.97, Co78 2.45", "C72": "O73 1.14, Co71 1.78"}, "bader_charges_e": {"Co71": 0.66, "C72": 1.01}, "homo_lumo_gap_eV": {"r²SCAN+rVV10": 2.75}}, {"state": "the path's start", "is": "a minimum", "energy_eV": -8.72, "lengths_Å": {"Co71–C72": 1.87, "Co71–W52": 2.69, "C72–W52": 2.14}, "stiff_vibrations_per_cm": [1469, 1634, 3065], "bonded_neighbours_Å": {"W52": "C72 2.14, C74 2.30, Co71 2.69, 10 W at 2.69 to 3.21", "Co71": "C76 1.76, C72 1.87, C74 1.88, C70 2.02, C69 2.16, W49 2.68, W52 2.69, W53 2.75", "C72": "O73 1.24, Co71 1.87, W52 2.14, W56 2.24"}, "bader_charges_e": {"W52": 0.48, "Co71": 0.54, "C72": 0.25, "sum over the atoms from the gas": -4.49}, "work_function_eV": 4.69, "dipole_e_Å": 0.24, "other_bonds_since_the_reactants": "W49–Co71, W49–C74, W49–Co78, W49–C79, W50–Co78, W50–C79, W50–C81, W52–C74 and 14 more formed, and C69–Co78 and Co71–Co78 parted"}, {"state": "the saddle", "is": "a saddle", "energy_eV": -8.15, "lengths_Å": {"Co71–C72": 2.87, "Co71–W52": 2.73, "C72–W52": 2.09}, "imaginary_wavenumber_per_cm": 281, "stiff_vibrations_per_cm": [1461, 1615, 3065], "bonded_neighbours_Å": {"W52": "C72 2.09, C74 2.27, 10 W at 2.70 to 3.19, Co71 2.73", "Co71": "C76 1.76, C74 1.82, C70 1.97, C69 2.16, W49 2.61, W53 2.70, W52 2.73, Co78 2.76", "C72": "O73 1.23, W52 2.09, W56 2.19, W51 2.31"}, "bader_charges_e": {"W52": 0.54, "Co71": 0.46, "C72": 0.16, "sum over the atoms from the gas": -4.58}, "work_function_eV": 4.85, "dipole_e_Å": 0.14, "other_bonds_since_the_reactants": "W49–Co71, W49–C74, W49–Co78, W49–C79, W50–Co78, W50–C79, W50–C81, W51–C72 and 15 more formed, and C69–Co78 parted"}, {"state": "the path's end", "is": "a minimum", "energy_eV": -8.67, "lengths_Å": {"Co71–C72": 3.47, "Co71–W52": 2.65, "C72–W52": 2.74}, "stiff_vibrations_per_cm": [1468, 1618, 3064], "bonded_neighbours_Å": {"W52": "C74 2.27, Co71 2.65, 10 W at 2.68 to 3.19", "Co71": "C76 1.76, C74 1.81, C70 2.00, C69 2.16, W49 2.62, W53 2.65, W52 2.65", "C72": "O73 1.24, W51 2.00, W56 2.22, W55 2.59"}, "bader_charges_e": {"W52": 0.35, "Co71": 0.41, "C72": 0.12, "sum over the atoms from the gas": -4.57}, "work_function_eV": 4.88, "dipole_e_Å": 0.12, "other_bonds_since_the_reactants": "W49–Co71, W49–C74, W49–Co78, W49–C79, W50–Co78, W50–C79, W50–C81, W51–C72 and 16 more formed, and C69–Co78 parted"}]}, "structures": {"about": "Positions in Å of the reacting groups and the atoms that hold them, with the vacuum along +z. The slab is periodic in its plane, so two bonded atoms may be printed a cell apart. The minima and saddles are r²SCAN+rVV10's.", "the path's start": "W49 3.55 5.17 12.77; W50 2.74 7.84 12.55; W51 5.43 0.02 12.62; W52 4.64 2.59 12.76; W53 6.37 5.20 12.88; W54 5.48 7.72 12.71; W55 4.59 10.30 12.72; W56 7.40 2.52 12.66; W57 9.09 5.14 12.64; W61 0.86 5.17 12.62; W62 0.00 7.74 12.74; W64 1.82 2.58 12.76; C65 7.96 7.13 16.23; C66 7.67 5.65 15.94; C67 7.42 4.90 17.26; C68 8.93 5.05 15.34; C69 6.43 5.63 15.00; C70 5.24 6.04 15.61; Co71 4.82 4.19 14.91; C72 6.00 2.84 14.39; O73 7.09 2.45 14.86; C74 3.17 3.63 14.20; O75 2.15 3.04 14.75; C76 4.47 3.65 16.55; O77 4.21 3.28 17.60; Co78 3.76 6.95 14.77; C79 2.07 6.52 13.97; O80 0.77 6.40 14.39; C81 4.36 8.63 14.29; O82 4.24 9.81 14.77; C83 3.03 7.35 16.31; O84 2.51 7.64 17.28; H85 7.12 7.62 16.74; H86 8.86 7.24 16.84; H87 8.13 7.69 15.30; H88 7.26 3.84 17.07; H89 6.58 5.29 17.81; H90 8.30 5.00 17.90; H91 8.78 4.02 15.01; H92 9.77 5.06 16.04; H93 9.31 5.76 14.55; H94 5.27 6.20 16.68", "the saddle": "W49 3.59 5.15 12.73; W50 2.75 7.85 12.56; W51 5.44 0.02 12.65; W52 4.58 2.58 12.75; W53 6.37 5.18 12.91; W54 5.50 7.72 12.67; W55 4.60 10.29 12.75; W56 7.34 2.56 12.66; W57 9.09 5.15 12.63; W61 0.88 5.18 12.62; W62 0.00 7.74 12.73; W64 1.80 2.59 12.77; C65 8.09 6.98 16.28; C66 7.75 5.51 15.96; C67 7.47 4.73 17.25; C68 8.99 4.88 15.35; C69 6.53 5.53 15.01; C70 5.35 6.01 15.61; Co71 4.77 4.28 14.88; C72 5.91 1.75 14.12; O73 6.84 1.92 14.92; C74 3.20 3.59 14.24; O75 2.13 3.05 14.76; C76 4.58 3.51 16.46; O77 4.38 3.01 17.46; Co78 3.85 6.87 14.75; C79 2.09 6.52 13.96; O80 0.81 6.38 14.40; C81 4.47 8.57 14.31; O82 4.44 9.73 14.81; C83 3.10 7.28 16.28; O84 2.58 7.56 17.25; H85 7.26 7.48 16.79; H86 8.98 7.04 16.90; H87 8.29 7.54 15.36; H88 7.28 3.68 17.02; H89 6.62 5.13 17.80; H90 8.34 4.79 17.91; H91 8.80 3.86 15.00; H92 9.83 4.84 16.05; H93 9.41 5.58 14.58; H94 5.39 6.22 16.68", "the path's end": "W49 3.60 5.15 12.71; W50 2.76 7.85 12.57; W51 5.48 0.07 12.70; W52 4.57 2.60 12.68; W53 6.39 5.17 12.89; W54 5.51 7.72 12.64; W55 4.60 10.29 12.77; W56 7.30 2.60 12.73; W57 9.10 5.15 12.64; W61 0.89 5.18 12.63; W62 0.01 7.75 12.72; W64 1.82 2.59 12.76; C65 8.06 6.94 16.30; C66 7.77 5.47 15.96; C67 7.51 4.67 17.24; C68 9.04 4.88 15.35; C69 6.55 5.48 15.01; C70 5.36 5.92 15.61; Co71 4.85 4.17 14.80; C72 6.39 1.14 14.13; O73 7.07 1.86 14.87; C74 3.24 3.56 14.25; O75 2.17 3.05 14.77; C76 4.80 3.22 16.27; O77 4.70 2.56 17.20; Co78 3.90 6.82 14.74; C79 2.14 6.48 13.96; O80 0.84 6.39 14.39; C81 4.59 8.51 14.35; O82 4.64 9.64 14.88; C83 3.16 7.24 16.27; O84 2.65 7.52 17.25; H85 7.22 7.41 16.82; H86 8.95 7.03 16.93; H87 8.25 7.53 15.39; H88 7.38 3.61 17.01; H89 6.63 5.01 17.78; H90 8.37 4.77 17.92; H91 8.89 3.86 15.01; H92 9.87 4.89 16.06; H93 9.43 5.61 14.58; H94 5.39 6.09 16.68"}, "notes_on_the_results": {"doubts": ["In the saddle the molecule comes within 2.5 Å of its periodic image, so the values are those of a crowded layer.", "The path starts where C69–Co78 parted already. No path up to there was converged, so a higher saddle may come first."]}, "run_times": ["search for the step's paths with the learned potential PET-MAD and D3(BJ), 2 runs (94 atoms): 4,556 to 5,700 s each on 16 vCPUs (AMD EPYC).", "first guesses at the step's saddles with the learned potential PET-MAD and D3(BJ), 2 runs (94 atoms): 498 to 578 s each on 16 vCPUs (AMD EPYC).", "searches for saddles and their ends with a learned potential, and not DFT, 6 runs (94 atoms): 32 to 727 s each on one shared H100.", "turning groups about their bonds, with no energies, 2 runs: 2 to 3 s each on 4 vCPUs (AMD EPYC).", "relaxations with a learned potential, and not DFT, 3 runs (94 atoms): 58 to 65 s each on one shared H100.", "checks of the proposed structures with the learned potential PET-MAD and D3(BJ), 3 runs (94 atoms): 34 to 248 s each on 8 vCPUs (AMD EPYC, Intel Xeon).", "r²SCAN+rVV10 relaxation in our DFT code, with the learned potential PET-MAD choosing the steps, 13 runs (64 to 94 atoms): 177 to 1,599 s each on 16 vCPUs (AMD EPYC, Intel Xeon).", "r²SCAN+rVV10 single point in our DFT code, with a search for lower electronic states, 22 runs (64 to 94 atoms): 824 to 3,759 s each on 16 vCPUs (AMD EPYC, AMD EPYC 9755, Intel Xeon).", "r²SCAN+rVV10 relaxation of a molecule in our DFT code, with the learned potential PET-MAD choosing the steps (30 atoms): 80 s on 16 vCPUs (AMD EPYC).", "r²SCAN+rVV10 single point of a molecule in our DFT code, with a search for lower electronic states (30 atoms): 122 s on 16 vCPUs (AMD EPYC).", "r²SCAN+rVV10 search for saddles and their ends in our DFT code, with the learned potential PET-MAD choosing the steps, 3 runs (94 atoms): 2,268 to 11,771 s each on 16 vCPUs (Intel Xeon).", "search for the lowest product with the learned potential PET-MAD and D3(BJ) (94 atoms): 645 s on 16 vCPUs (AMD EPYC).", "rev-vdW-DF2 single point in our DFT code, with a search for lower electronic states (94 atoms): 195 s on 32 vCPUs (AMD EPYC).", "RPBE single point in our DFT code, with a search for lower electronic states (94 atoms): 431 s on 32 vCPUs (Intel Xeon).", "rev-vdW-DF2 single point of a molecule in our DFT code, with a search for lower electronic states (30 atoms): 30 s on 16 vCPUs (AMD EPYC).", "RPBE single point of a molecule in our DFT code, with a search for lower electronic states (30 atoms): 107 s on 16 vCPUs (Intel Xeon).", "rev-vdW-DF2 single point in our DFT code, with a search for lower electronic states (64 atoms): 525 s on 16 vCPUs (Intel Xeon).", "RPBE single point in our DFT code, with a search for lower electronic states (64 atoms): 444 s on 16 vCPUs (AMD EPYC).", "rev-vdW-DF2 single points on 3 structures in our DFT code, with a search for lower electronic states, 3 runs (94 atoms): 2,260 to 2,468 s each on 16 vCPUs (AMD EPYC 9755, Intel Xeon).", "RPBE single points on 3 structures in our DFT code, with a search for lower electronic states, 3 runs (94 atoms): 1,103 to 2,318 s each on 16 vCPUs (AMD EPYC, AMD EPYC 9755).", "r²SCAN+rVV10 force constants by finite differences in our DFT code, 11 runs (30 to 94 atoms): 267 to 8,419 s each on 16 vCPUs (AMD EPYC, Intel Xeon).", "search for paths from the adsorbed complex with the learned potential PET-MAD and D3(BJ) (94 atoms): 1,466 s on 8 vCPUs (AMD EPYC).", "r²SCAN+rVV10 search for a saddle in our DFT code, with the learned potential PET-MAD choosing the steps (94 atoms): 821 s on 16 vCPUs (Intel Xeon)."]}